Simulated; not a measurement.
{"formula": "ZnMnO3", "space_group": "Pnma", "property": "magnetic ordering temperature, exchange couplings and magnons", "method": {"name": "r²SCAN+U (U = 1.7 eV on Mn) fit to collinear orders' energies, with a classical Monte Carlo", "program": "The DFT code and UppASD 6.0.2", "known_error": "On oxides and fluorides with a U it was mostly too low, and came within a quarter of the measured ordering temperature for 7 of 9 in our first test but only 1 of 11 in a second, where it gave 0.1 to 2 times the measured one, and it was far too high for a ferromagnetic iodide."}, "notes": ["These values belong to the calculated collinear order, which may well not be the real one, and another order would have others.", "The couplings are from the energies of collinear orders, with the relaxed crystal held. 15 runs were made, in cells of up to 40 atoms. The k-meshes have 24 to 48 points.", "The Curie–Weiss temperature is much rougher than an ordering temperature, and can have the wrong sign where couplings compete.", "A coupling's neighbours are the number of such pairs that an atom of its first site has, on average.", "With the same couplings, quantum spins S would have mean-field and Curie–Weiss temperatures (S + 1)/S times as large as these classical ones.", "With a U the couplings and magnons may still be too strong. Classical spins order too low, which can hide that in the temperature.", "The remaining notes are on the crystal's structure and ground state.", "In our tests on oxides, the gap in r²SCAN with a U missed measured ones by 0.5 eV on average, and was about as often too wide as too narrow.", "r²SCAN+U can choose the wrong magnetic order, or give one to a crystal that really has none."], "caution": "Some of these results are doubtful; see the notes after them.", "structure": {"cell": {"a": 9.446, "b": 2.934, "c": 8.053}, "sites": [["Zn", "4c", 0.1095, 0.25, 0.0943], ["Mn", "4c", 0.0694, 0.25, 0.6334], ["O", "4c", 0.025, 0.25, 0.8601], ["O", "4c", 0.0631, 0.25, 0.3947], ["O", "4c", 0.3037, 0.25, 0.1434]], "relaxed_in": "r²SCAN+U (U = 1.7 eV on Mn)", "starting_structure": "a calculated one from the Alexandria database"}, "values": {"curie_temperature_K": 36, "mean_field_temperature_K": 80, "curie_weiss_temperature_K": 80, "model_keeps_the_order": true, "magnon_bandwidth_meV": 23, "spin_wave_stiffness_meV_Å2": 12, "exchange_stiffness_pJ_per_m": 0.26, "mean_spins_with_what_they_induce_μB": {"Mn": 3.0}, "chief_couplings": [{"pair": "Mn–Mn", "distance_Å": 2.91, "neighbours": 2, "J_meV": 3.93}, {"pair": "Mn–Mn", "distance_Å": 2.93, "neighbours": 2, "J_meV": 5.63}, {"pair": "Mn–Mn", "distance_Å": 5.08, "neighbours": 2, "J_meV": -0.3}, {"pair": "Mn–Mn", "distance_Å": 5.48, "neighbours": 4, "J_meV": -0.14}, {"pair": "Mn–Mn", "distance_Å": 5.87, "neighbours": 4, "J_meV": 0.36}, {"pair": "Mn–Mn", "distance_Å": 6.22, "neighbours": 2, "J_meV": 0.62}]}, "measured": ["Measured on ZnMnO3 (ilmenite, R-3): Curie-Weiss temperature 6 K (dc susceptibility)."], "ground_state": {"method": "r²SCAN+U", "program": "dft", "energy_above_hull_meV_per_atom": 88, "magnetic_order": "ferromagnetic", "kind_of_order_is_decided_in_this_method": false}, "notes_on_the_results": {"notes": ["They are fitted to E = −Σ J e·e over pairs of unit vectors, so a positive J favours parallel spins. There are 7 couplings, out to 7.4 Å, which take in those of longer bonds. Of the couplings, 1 is too small to tell from none, and taken as none. The fit has no separate term for 3 bonds within that reach, the shortest at 5.07 Å, so their couplings are either missing or taken in by others. The model lacks a coupling between spins two steps apart along a row of neighbours, at 5.9 Å, which no order in a merely doubled cell can show. The fit misses the energies by 0.05 meV per spin, where those energies span 17 meV per spin.", "All of one atom's couplings add up to: Mn +20.6 meV.", "In the model this order is stable against every small turn, so no spiral, canting or other order lies lower. But the coupling that the model lacks, two steps along a row, can turn such an order into a spiral, and usually lowers the ordering temperature. So a spiral isn't ruled out for the crystal.", "In one direction its order has next to no stiffness, since its layers or chains are hardly coupled or since couplings cancel, and a lone layer or chain of such spins never quite orders. So the Monte Carlo's figure is only an estimate: the temperature at which the order spreads across the finite sample that was simulated, or across one of its layers. Whether and where the real crystal orders would depend on its anisotropy and on quantum fluctuations, which are left out.", "The magnons are from linear spin-wave theory without anisotropy. Their stiffness is the geometric mean of three principal values that run from 1.8 to 43 meV Å².", "The remaining notes are on the crystal's structure and ground state.", "Another structure of this formula, one from the Materials Project in space group R-3, lies 81 meV per atom below the crystal.", "The magnetic order is undecided, since the lowest states are too close to rank with confidence.", "The gap depends on the order: in r²SCAN+U and on the same k-points, another state, with opposed spins and no net moment, has a gap that is 0.07 eV wider."]}, "run_times": {"this_property": ["r²SCAN+U single point, 4 runs (20 atoms, 48 k-points, spin-polarised): 16 to 21 s each on 4 vCPUs (AMD EPYC), summing to 74 s.", "r²SCAN+U single point, 11 runs (40 atoms, 24 k-points, spin-polarised): 8 to 16 s each on 16 vCPUs (AMD EPYC), summing to 2.0 min.", "UppASD, classical Heisenberg Monte Carlo temperature scan with the model's ground state and spin waves (4 spins and 32 couplings per cell, supercells of some thousands of spins): 24 s on 16 vCPUs (Intel Xeon).", "Together these used 44 vCPU-minutes."]}}